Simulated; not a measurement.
{"material": "amorphous Ta₆₉Si₂₃Al₈ oxide", "family": "amorphous high-κ oxides", "design": {"base": "Ta", "second": "Si", "second_percent": 23, "third": "Al", "third_percent": 8, "fourth": null, "fourth_percent": 0, "nitrogen": 0}, "nominal_atomic_percent": {"Al": 2.42, "O": 69.74, "Si": 6.96, "Ta": 20.88}, "method": "The learned potential PET-MAD-S 1.6 cooled 6 melts of about 101 atoms (starting temperature 4200 to 4500 K) at 93 to 98 K/ps, with its pressure corrected to DFT's, to 45% of their starting temperature, and then to 300 K in a few ps. r²SCAN+rVV10 then relaxed each glass's atoms and volume at 0 K. Springs kept the hot anions from pairing. So fast a quench leaves more disorder than a real glass has, and the composition may really crystallise or unmix. VASP then calculated the cells in r²SCAN+rVV10 at one k-point, without spin. A cell counts as relaxed if no force is over 0.15 eV/Å. A learned potential proposes how the ions follow a strain or a field, and directions in which it slides are pinned. That can leave one cell's modulus a fifth too high. The moduli are Voigt's averages, an upper bound. Neighbours are counted within 1.32 times the cation's usual distance to its three nearest anions, and their means are over the cations. The mean bond length averages each kind of bond's median. The formation energy is from the elements' crystals and molecules, whose runs had their own cutoff and k-meshes, with no correction. The electrons' responses are plain r²SCAN's. The spectrum is of independent electrons on a finer mesh, with the empty bands raised by HSE06's shift. Tauc's line is fitted where α is 30,000 to 200,000 per cm, and no gap is given where it ends well below the cells' lowest transitions. The index is at 633 nm, from ε∞ in a finite field, with that spectrum's dispersion.", "check_against_measurements": {"summary": "Against measurements on dense films and bulk glasses of oxides and oxynitrides, this method's mean error, and its root-mean-square error in a change, were: density 1% low and 5% (45 cases); Young's modulus 18% low and 21% (29 cases); index 1% high and 3% (34 cases); dielectric constant κ 3% low and 37% (76 cases); Tauc gap 13% low and 23% (31 cases, and 1 with no value). Over amorphous materials of all sorts, they were 1% high and 2% for 50 bond lengths, and 1% high and 13% for 53 coordination numbers. No formation energy or thermal conductivity was compared.", "properties": {"density": {"bar": "met", "least_change_taken_as_resolved": "12%"}, "Young's modulus": {"bar": "missed, with an error in a change of 21% (23% among films), against a bar of 11% and 64% for predicting no change", "least_change_taken_as_resolved": "26%"}, "refractive index": {"bar": "missed, with an error in a change of 4.1% among films, against a bar of 3.5% and 19% for predicting no change", "least_change_taken_as_resolved": "7%"}, "dielectric constant κ": {"bar": "missed, with an error in a change of 37% (45% among films), against a bar of 15% and 90% for predicting no change", "least_change_taken_as_resolved": "57%"}, "Tauc gap": {"bar": "missed, with an error in a change of 23%, against a bar of 9% and 39% for predicting no change", "least_change_taken_as_resolved": "26%"}, "mean bond length": {"bar": "missed, with an error in a change of 2.7% among films, against a bar of 2% and 22% for predicting no change", "least_change_taken_as_resolved": "4%"}, "mean coordination number": {"bar": "missed, with an error in a change of 13% (15% among films), against a bar of 10% and 69% for predicting no change", "least_change_taken_as_resolved": "17%"}}}, "density_g_per_cm3": {"mean": 5.995, "standard_error": 0.062, "cells": 6}, "youngs_modulus_gpa": {"mean": 81.393, "standard_error": 2.821, "cells": 6}, "refractive_index": {"mean": 1.903, "standard_error": 0.008, "cells": 4}, "static_dielectric_constant": {"mean": 12.01, "standard_error": 0.752, "cells": 4}, "tauc_gap_ev": {"mean": 4.847, "standard_error": 0.043, "cells": 4}, "mean_coordination": {"mean": 5.005, "standard_error": 0.026, "cells": 6}, "mean_bond_length_angstrom": {"mean": 1.868, "standard_error": 0.002, "cells": 6}, "formation_energy_ev_per_atom": {"mean": -3.008, "standard_error": 0.006, "cells": 6}, "reuss_lower_bound_on_youngs_modulus_gpa": 74.309, "neighbours": {"Al": {"O": {"number": 4.2, "median_distance_angstrom": 1.762}}, "O": {"Al": {"number": 0.149, "median_distance_angstrom": 1.762}, "Si": {"number": 0.396, "median_distance_angstrom": 1.627}, "Ta": {"number": 1.627, "median_distance_angstrom": 1.937}}, "Si": {"O": {"number": 4.0, "median_distance_angstrom": 1.627}}, "Ta": {"O": {"number": 5.433, "median_distance_angstrom": 1.937}}}, "spectrum": {"note": "Near and below the gap it includes the defect states that so fast a quench leaves.", "photon_energy_ev": [3.8, 4.3, 4.8, 5.3, 5.8, 6.3, 6.8, 7.3, 7.8], "epsilon_2": [0.0, 0.0, 0.007, 0.451, 1.722, 3.281, 4.151, 4.092, 3.891]}, "notes_on_the_results": {"remarks": ["HSE06's highest filled and lowest empty levels at Γ, which may be a defect's, lie 4.74, 4.94, 4.86, 5.00 eV apart in the cells. It puts the six levels on each side of the gap 1.08 eV further apart, on average, than r²SCAN does.", "Tauc's line is fitted to the cells' mean r²SCAN spectrum of independent electrons, raised by that much, where α is 30,000 to 200,000 cm⁻¹. α first reaches 10,000 cm⁻¹ at 5.05 eV and 100,000 cm⁻¹ at 5.50 eV.", "The cells' own indices are 1.896, 1.893, 1.897, 1.928, and those cells' mean density is 5.957 g/cm³."]}, "run_times": ["melt and quench on the learned potential PET-MAD-S 1.6 (with VASP's single points, to correct its pressure), 6 runs (96 to 103 atoms): 5,533 to 6,672 s each on 4 vCPUs (AMD EPYC).", "r²SCAN+rVV10 relaxation in VASP, 6 runs (96 to 103 atoms): 510 to 1,314 s each on 16 vCPUs (AMD EPYC, Intel Xeon).", "r²SCAN response to a field in VASP, 4 runs (96 to 103 atoms): 2,030 to 9,407 s each on 16 vCPUs (AMD EPYC).", "r²SCAN response to a field in VASP (again, by damped steps, as the Born charges had missed their sum rule), 2 runs (96 to 102 atoms): 2,034 to 5,039 s each on 16 vCPUs (AMD EPYC, Intel Xeon).", "r²SCAN+rVV10 force constants in VASP, 4 runs (96 to 103 atoms): 769 to 1,245 s each on 16 vCPUs (AMD EPYC).", "r²SCAN+rVV10 elastic constants in VASP, 6 runs (96 to 103 atoms): 838 to 1,380 s each on 16 vCPUs (AMD EPYC, Intel Xeon).", "HSE06 levels in VASP, 4 runs (96 to 103 atoms): 175 to 317 s each on 16 vCPUs (AMD EPYC, Intel Xeon).", "r²SCAN optical spectrum in VASP, 4 runs (96 to 103 atoms): 444 to 958 s each on 16 vCPUs (AMD EPYC, Intel Xeon)."]}